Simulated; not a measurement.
{"formula": "Sr2Zn2Bi3", "space_group": "Cmcm", "property": "Bader charges", "method": {"name": "r²SCAN+rVV10, with Bader's analysis of the density", "program": "our DFT code", "known_error": "In our tests on over 100 crystals, our DFT code's and VASP's mean charges of an element differed by 0.01 e in the median, and by about 0.3 e at most, in perchlorates, where our DFT code's match a calculation with all the electrons."}, "notes": ["Sites are numbered by element in the order of the structure's list, and are given only where an element's atoms differ by 0.05 e or more.", "A Bader charge is not an oxidation state: in a salt it's usually smaller, and in an alloy it also counts how the atoms share the space.", "Our own script averages the atoms' charges, and gives any maximum of the density on a bond between two like atoms of a non-metal or metalloid to those atoms.", "Electrons between the atoms, as in an electride, count as an atom's unless the density has a maximum there.", "The values leave out spin–orbit coupling."], "caution": "The crystal's structure or ground state is in some doubt; see the notes after the results.", "values": {"mean_charges_e": {"Sr": 1.37, "Zn": 0.01, "Bi": -0.92}, "charges_of_unlike_sites_e": {"Bi1": -0.69, "Bi2": -1.04}, "mean_basin_volumes_Å3": {"Sr": 21.4, "Zn": 19.0, "Bi": 41.4}}, "structure": {"cell": {"a": 5.009, "b": 23.241, "c": 7.046}, "sites": [["Sr", "4c", 0, 0.0218, 0.25], ["Sr", "4c", 0, 0.8387, 0.25], ["Zn", "8f", 0, 0.3033, 0.5616], ["Bi", "4c", 0, 0.2225, 0.25], ["Bi", "8f", 0, 0.4189, 0.018]], "relaxed_in": "r²SCAN+rVV10", "starting_structure": "a calculated one from the Alexandria database"}, "ground_state": {"method": "r²SCAN+rVV10", "program": "our DFT code", "energy_above_hull_meV_per_atom": 88, "magnetic_order": "none"}, "notes_on_the_results": {"notes": ["The remaining notes are on the crystal's structure and ground state.", "Another structure of this formula, one built by analogy with a form of Sr₂Zn₂As₃, in space group C2/m, lies 56 meV per atom below the crystal."]}, "run_times": {"this_property": ["Our DFT code, r²SCAN+rVV10 single point with Bader charges (14 atoms, 240 k-points): 17 s on 16 vCPUs (Intel Xeon)."]}}